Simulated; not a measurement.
{"formula": "LuSeF", "space_group": "Pnma", "property": "spin–orbit splittings at the band edges", "method": {"name": "r²SCAN with spin–orbit coupling", "program": "dft", "known_error": "In our tests on 11 semiconductors with no atom heavier than tellurium, r²SCAN's split-off energies were typically 5% under the measured ones (in Carrier and Wei, arXiv:cond-mat/0403409), while its gaps are usually too narrow, and its spin splittings have had only one test against measurement (Sakano et al., arXiv:1205.3005)."}, "notes": ["The bands, and so the gap, were made self-consistent with spin–orbit coupling, with no atom moved.", "The crystal has an inversion, which with time reversal keeps every level twofold, so no band's spins are split.", "r²SCAN puts lutetium's filled 4f level too high, so it may form the valence top here or mix into it, where a real crystal's doesn't.", "Coordinates of k are in the reciprocal axes of the conventional cell.", "The remaining notes are on the crystal's structure and ground state.", "The gap in r²SCAN is typically 20 to 30% too narrow, by our tests."], "caution": "Some of these results are doubtful; see the notes after them.", "values": {"r²SCAN_gap_without_the_coupling_eV": 3.34, "r²SCAN_gap_with_the_coupling_eV": 3.24, "valence_top_at": "Γ", "conduction_bottom_at": "near k = (0, 0.5, 0.33)", "valence_spin_splitting_meV": 0, "valence_spin_splitting_coefficient_α_eV_Å": 0, "conduction_spin_splitting_meV": 0, "conduction_spin_splitting_coefficient_α_eV_Å": 0}, "structure": {"cell": {"a": 9.738, "b": 4.022, "c": 6.2}, "sites": [["Lu", "4c", 0.078, 0.25, 0.2347], ["Se", "4c", 0.3331, 0.25, 0.0347], ["F", "4c", 0.4681, 0.25, 0.5928]], "relaxed_in": "r²SCAN", "starting_structure": "a guess, made by putting other elements into another crystal's structure, and relaxing or resizing it with learned potentials"}, "ground_state": {"method": "r²SCAN", "program": "dft", "energy_above_hull_meV_per_atom": 0, "magnetic_order": "none"}, "notes_on_the_results": {"notes": ["Without the coupling, the valence edge at Γ has three levels within 515 meV. With it, the second pair of levels there lies 420 meV lower than the first, and the third 727 meV lower. The closest fit to one threefold level has a split-off energy of 385 meV. That doesn't count as a value, since levels so far apart may be unrelated, and fit by chance.", "Without the coupling, the conduction edge isn't a threefold level that lies clear of the other bands, so it gets no split-off energy.", "The remaining notes are on the crystal's structure and ground state.", "Only estimates put some other structures of this formula higher, so one may still be lower. They rest partly on a stored DFT result in the DFT code's r²SCAN+rVV10, shifted by a fit to the scale of the DFT code's r²SCAN, and partly on a structure that a learned potential relaxed, and DFT didn't."]}, "run_times": {"this_property": ["r²SCAN+SOC single point with band energies (12 atoms, 36 k-points, with a search for the band edges over many further k-points): 16 s on 16 vCPUs (Intel Xeon)."]}}